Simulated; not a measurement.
{"formula": "Nb2Pd3Se8", "space_group": "Pbam", "property": "point defect", "of": {"defect": "Nb on Pd's site", "site": ["Pd", "4g", 0.1398, 0.2776, 0]}, "method": {"name": "r²SCAN supercell at one k-point, searched from several starting structures in PBEsol, corrected for its size, and set against HSE06's band edges", "program": "VASP 6.6.1, with our DFT code for the band edges and the permittivity, and pydefect 0.10.1 for the correction"}, "caution": "Some of these results are doubtful; see the notes after them.", "structure": {"cell": {"a": 11.029, "b": 15.384, "c": 3.592}, "sites": [["Pd", "2a", 0, 0, 0], ["Pd", "4g", 0.1398, 0.2776, 0], ["Nb", "4h", 0.2, 0.8776, 0.5], ["Se", "4g", 0.0316, 0.8427, 0], ["Se", "4g", 0.2227, 0.0011, 0], ["Se", "4h", 0.0672, 0.3756, 0.5], ["Se", "4h", 0.2341, 0.7131, 0.5]], "relaxed_in": "r²SCAN", "starting_structure": "a calculated one from the Materials Project"}, "values": {"host_band_gap_eV": 1.01, "stable_charges": [2, 1, 0], "transition_levels": [{"charges": "+2/+1", "above_valence_band_eV": 0.08, "below_conduction_band_eV": 0.93}, {"charges": "+1/0", "above_valence_band_eV": 0.91, "below_conduction_band_eV": 0.1}], "formation_energy_with_fermi_level_at_valence_band_top_eV": {"+2": 0.08, "+1": 0.16, "0": 1.07, "-1": 2.35}, "formation_energy_with_fermi_level_in_mid_gap_eV": 0.67, "growth_for_these_energies": {"favours_the_defect": "most", "chemical_potentials_from_elements_at_0_K_eV": {"Nb": -1.53, "Pd": -0.14}, "in_equilibrium_with": ["solid NbPd₈ from OQMD", "solid NbSe₂ from the Materials Project"]}, "opposite_growth": {"chemical_potentials_from_elements_at_0_K_eV": {"Nb": -3.06, "Pd": -0.58}, "in_equilibrium_with": ["solid PdSe from the Materials Project", "solid PdSe₂ from the Materials Project"], "adds_to_formation_energy_eV": 1.1}, "unpaired_electrons": {"+2": 1, "+1": 0, "0": 1}}, "ground_state": {"method": "r²SCAN", "program": "our DFT code", "energy_above_hull_meV_per_atom": 0, "magnetic_order": "none"}, "notes_on_the_results": {"notes": ["Charges from +3 to −1 were calculated, in a supercell of 78 atoms whose images lie 10.8 Å apart. There, at one mean-value k-point, away from Γ, VASP relaxed 22 defect structures with PBEsol, and then, with r²SCAN, the best at each charge that the defect held. A relaxation stops, often at its first step in the second functional, once it is predicted to gain under 4 meV more in the first or 8 meV in the second, and that gain is counted. One that runs out of steps may have up to 50 meV left. The size correction (after Kumagai and Oba) uses a static permittivity of 12.9 to 19.2 by axis. Of two sites it is on the one that is lowest at a charge of +3, by 0.19 eV in PBEsol. Its other charges were started only there, and on another site its levels may differ.", "Aligned by the mean electrostatic potential, HSE06's valence-band top lies 0.25 eV below r²SCAN's, and its conduction-band bottom 0.05 eV above r²SCAN's, whose gap is 0.70 eV with the supercell's settings. Unless it is said below, a deep level stays put while those edges move, so its depth changes by that edge's shift.", "No negative state was found to be stable in the gap (though the crossing (0/−1) lies only 0.27 eV inside the conduction band).", "At a charge of +2, with one unpaired electron and 72% of the atoms' spin on three Nb, it has 5 Se at 2.48 to 2.64 Å, where Pd had 5 Se at 2.48 to 2.65 Å and 2 Nb at 2.95 Å (of which 2 Nb are now 3.23 to 3.36 Å away), and lies 0.5 Å off the site. At a charge of +1, it has 5 Se at 2.47 to 2.65 Å and 1 Nb at 3.12 Å, where Pd had 5 Se at 2.48 to 2.65 Å and 2 Nb at 2.95 Å (of which 1 Nb is now 3.25 Å away), and lies 0.5 Å off the site. At a charge of 0, with one unpaired electron and 57% of the atoms' spin on two Nb, it has 5 Se at 2.48 to 2.67 Å and 1 Nb at 2.99 Å, where Pd had 5 Se at 2.48 to 2.65 Å and 2 Nb at 2.95 Å (of which 1 Nb is now 3.18 Å away), and lies 0.4 Å off the site.", "Where Nb has a partly filled d or f shell, its levels are less sure, since r²SCAN misplaces such a shell. That near the valence-band top, and at so high a charge, (+2/+1) may not lie in the gap at all, given the error of the correction for the cell's size.", "These numbers aren't settled, and are only for information. With the Fermi level at the valence-band top, the formation energy came out at 0.70 eV at a charge of +3.", "At a charge of −1, where it isn't stable, the last carriers may be the band's own, which only so small a cell holds near the defect. The level (+2/+1) lies inside r²SCAN's own valence band, and would leave the gap if it moved with that edge to HSE06's. Each charge's spin was chosen at a k-point that splits degenerate levels, and in PBEsol unless another came close there, so a higher one may be the true one. Only the nearest neighbours are listed, so longer bonds may be left out.", "The remaining notes are on the crystal's structure and ground state.", "At its size, the gap in r²SCAN is typically 20 to 40% too narrow, by our tests, and can be under half the real one."], "on_the_method": {"known_error": "This sort of defect wasn't checked systematically, but donors' levels deeper than 0.1 eV were 0.4 eV from measured ones on average, and anion vacancies' 0.6 eV; formation energies were 0.5 eV off for Schottky and Frenkel pairs, nearly all in halides, and a like calculation of neutral oxygen vacancies was 0.8 eV off."}}, "run_times": {"this_property": ["Our DFT code, r²SCAN single point (26 atoms, 20 k-points): 37 s on 4 vCPUs (Intel Xeon).", "Our DFT code, HSE06 single point with band energies (26 atoms, 24 k-points, bands at 4 k-points): 7.4 min on 32 vCPUs (Intel Xeon).", "Our DFT code, HSE06 single point (26 atoms, 24 k-points): 7.0 min on 32 vCPUs (Intel Xeon).", "Our DFT code, r²SCAN single point with band energies (26 atoms, 32 k-points, bands at 4 k-points): 84 s on 4 vCPUs (Intel Xeon).", "Our DFT code, r²SCAN DFPT Γ-point phonons, permittivity and Born charges with their ground state (26 atoms, 72 k-points, further k-points of its own for the field's response): 11 min on 16 vCPUs (Intel Xeon).", "pydefect, finite-size charge corrections, 24 runs: 2 s each on 4 vCPUs, summing to 48 s.", "Its runs, timed or not, include those on the perfect crystal, and any on an element, but not those behind its hull of competing phases."]}}